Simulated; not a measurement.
{"material": "amorphous Al₆₇Ba₃₃ oxide", "nominal_atomic_percent": {"Al": 28.69, "Ba": 14.13, "O": 57.17}, "how_its_cells_were_made": "The learned potential PET-MAD-S 1.6 cooled 6 melts of about 99 atoms (starting temperature 3600 to 4300 K) at 80 to 95 K/ps, with its pressure corrected to DFT's, to 45% of their starting temperature, and then to 300 K in a few ps. VASP, in r²SCAN+rVV10 without spin, then relaxed each glass's atoms and volume at 0 K. Springs kept the hot anions from pairing. So fast a quench leaves more disorder than a real glass has, and the composition may really crystallise or unmix.", "cells": 6, "density": {"method": "The volume that VASP's r²SCAN+rVV10 gave after the learned potential's quench.", "known_error": "It was 4% from the measured density (root mean square) in 45 oxide glasses and dense films.", "g_per_cm3": 3.91}, "thermal_conductivity": {"method": "Calculated by the harmonic theory of Allen and Feldman, in r²SCAN+rVV10 without spin, by our plane-wave PAW DFT code. That relaxed each cell's atoms again at its volume, to 0.003 eV/Å, and found its force constants by perturbation theory, at 500 eV and Γ. They were interpolated to 4×4×4 wavevectors, with the long-ranged forces of the Born charges. A mode's diffusivity sums its couplings to the others by the heat flux, and we gave that sum's delta function a Gaussian's standard deviation of 1.2 meV, which is four spacings of the lower half of the modes. The modes have Bose–Einstein statistics, and the structure is frozen at every temperature. Anharmonicity, the long free paths of sound waves, any electrons' heat and a film's interfaces are left out.", "known_error": "It usually reads low, and it failed its check on films. For about 55 bulk oxide glasses at room temperature, it gave a median 0.8 of the measured value, and 0.65 to 1.1 for eight in ten. About a quarter of those were measured as diffusivities, which we multiplied by our own heat capacities. For 19 oxide and nitride films the median was 0.8 too, but that range was 0.5 to 1.6, and it predicted the changes between one laboratory's films no better than assuming none. In–Zn and In–Ga–Zn oxides read 0.45 to 0.75, and no oxide of Hf or Zr could be checked. Other temperatures are nearly unchecked, and the cold values can be much lower still, as Si₃N₄'s was at 100 K.", "numerical_tests": "In tests on three to fourteen oxide cells each, other k-points, a higher cutoff or HSE06 moved the value at 300 K by under 2%. Twice the atoms moved Al₂O₃'s by 2%, and SiO₂'s by −1 ± 8%. VASP's force constants, with our own sum, agreed within 3% in two cells.", "cautions": ["Some of these results are doubtful; see the notes after them."], "at_300_k_w_per_m_k": 0.689, "its_standard_error_over_the_cells": 0.01, "by_cell_at_300_k_w_per_m_k": {"1": 0.734, "2": 0.688, "3": 0.683, "4": 0.709, "5": 0.669, "6": 0.652}, "thermal_diffusivity_at_300_k_mm2_per_s": 0.362, "by_temperature_w_per_m_k": {"100 K": 0.343, "150 K": 0.477, "200 K": 0.572, "250 K": 0.64, "300 K": 0.689, "400 K": 0.753, "500 K": 0.789, "600 K": 0.812}, "notes_on_the_results": {"cautions": ["In cells 1 and 2, some interpolated modes away from Γ are imaginary, and are left out."]}}, "minimum_thermal_conductivity": {"method": "Cahill and Pohl's formula, for comparison, with the speeds of sound from Voigt's averages of VASP's r²SCAN+rVV10 elastic constants. For those a learned potential proposed how the ions follow a strain.", "known_error": "For about 75 oxides and nitrides, the value at 300 K was a median 1.0 times the measured one, and 0.7 to 1.6 for eight in ten. Such cells' Young's moduli average about a fifth under the measured ones, so the speeds are probably a tenth low.", "longitudinal_and_transverse_speeds_km_per_s": [4.95, 2.63], "at_300_k_w_per_m_k": 0.83, "at_high_temperature_w_per_m_k": 0.92}, "thermodynamics": {"method": "Our harmonic sums over the same r²SCAN+rVV10 modes of our DFT code, at constant volume.", "known_error": "They weren't checked against measurements. They leave out anharmonicity, expansion, the glass transition and the configurational entropy.", "heat_capacity_j_per_g_k": {"100 K": 0.21, "150 K": 0.303, "200 K": 0.379, "250 K": 0.44, "300 K": 0.487, "400 K": 0.553, "500 K": 0.592, "600 K": 0.617}, "vibrational_entropy_at_300_k_j_per_k_and_mole_of_atoms": 19.6, "zero_point_energy_mev_per_atom": 76.5}, "vibrations": {"method": "Our sums over the same harmonic r²SCAN+rVV10 modes and Allen–Feldman diffusivities of our DFT code, with the cells pooled. A participation ratio is 1 where all atoms share a mode's energy equally.", "known_error": "They weren't checked against measurements. In four cells of various glasses, VASP's wavenumbers agreed within about 5 cm⁻¹ (root mean square). So small a cell describes the lowest band poorly, and overstates a localised mode's participation ratio.", "columns": ["per cent of the modes", "their mean diffusivity in mm²/s", "per cent of the conductivity at 300 K", "their mean participation ratio at Γ", "per cent of the infrared intensity at Γ, by the Born charges of every cell"], "by_wavenumber_per_cm": {"0 to 100": [12.3, 0.443, 21.0, 0.14, 1.8], "100 to 200": [15.3, 0.403, 23.0, 0.39, 5.9], "200 to 300": [14.3, 0.424, 20.9, 0.45, 5.3], "300 to 400": [13.3, 0.405, 16.7, 0.43, 9.2], "400 to 500": [9.1, 0.293, 7.2, 0.39, 7.9], "500 to 600": [7.6, 0.218, 3.7, 0.28, 8.0], "600 to 700": [8.9, 0.205, 3.4, 0.26, 17.1], "700 to 800": [8.0, 0.175, 2.0, 0.18, 22.0], "800 to 900": [7.9, 0.182, 1.6, 0.15, 16.4], "900 to 1000": [3.2, 0.147, 0.4, 0.08, 6.0], "1000 to 1100": [0.2, 0.02, 0.0, 0.02, 0.4]}}, "dielectric_response": {"method": "Perturbation theory in r²SCAN+rVV10 by our DFT code, on a shifted 2×2×2 mesh, with the ions' part from the harmonic modes at Γ. One soft mode can dominate that part in a cell, so these are medians over every cell.", "known_error": "These weren't themselves checked against measurements. In 356 oxide cells both constants were a median 2% above those of a method in VASP, whose static constant erred by about 25% against measured oxides. That one was 1.6 to 1.8 times too high for five of nine films with much La or Zr, and only 0.4 to 0.6 of the four highest measured constants, those of Nb₂O₅, SrTa₂O₆, LaLuO₃ and a bismuth borate.", "electronic_dielectric_constant": 2.86, "static_dielectric_constant": 10.9, "mean_born_charges_e": {"Al": 2.51, "Ba": 2.6, "O": -1.91}}, "run_times": ["r²SCAN+rVV10 relaxation, perturbation theory with a field and Allen–Feldman sums in our DFT code, 6 runs (98 to 103 atoms): 395 to 600 s each on 16 vCPUs (AMD EPYC)."]}